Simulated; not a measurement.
{"formula": "CrHfTe4", "space_group": "P2/m", "property": "plasma frequency and Fermi velocity", "method": {"name": "r²SCAN+rVV10", "program": "The DFT code and BoltzTraP2 26.3.1", "known_error": "In our tests on 28 metals, its plasma frequencies missed the measured ones by 13% in the median and were mostly too high, most of all in the magnets Fe and FeSn, at 1.7 and 2.6 times the measured."}, "notes": ["BoltzTraP2 interpolated the bands from 850 irreducible k-points. The sums over the Fermi surface are at 300 K, without spin–orbit coupling. The plasma frequency is Drude's, unscreened. All electrons are taken to have one mean free path λ, which isn't calculated. Correlations that make electrons heavier are left out.", "These are the figures of the magnetic order that is given, and can change much with that order.", "The remaining notes are on the crystal's structure and ground state.", "r²SCAN+rVV10 can give a metal moments that are too large, or that the real one lacks, and can choose the wrong order."], "caution": "The crystal's structure or ground state is in some doubt; see the notes after the results.", "structure": {"cell": {"a": 6.657, "b": 3.909, "c": 6.564, "beta": 90.5}, "sites": [["Cr", "1a", 0, 0, 0], ["Hf", "1e", 0.5, 0.5, 0], ["Te", "2m", 0.3222, 0, 0.7358], ["Te", "2n", 0.1532, 0.5, 0.2487]], "relaxed_in": "r²SCAN+rVV10", "starting_structure": "a calculated one, made by putting other elements into a structure from the Materials Project or the Crystallography Open Database and relaxing it with the learned potential PET-OMat"}, "values": {"plasma_frequency_eV": 3.13, "rms_fermi_velocity_1e5_m_per_s": 5.47, "resistivity_times_mean_free_path_1e-16_ohm_m2": 29.4, "lowest_plasma_frequency_eV": 2.45, "highest_plasma_frequency_eV": 3.64, "resistivity_times_mean_free_path_along_best_axis_1e-16_ohm_m2": 22.2, "resistivity_times_mean_free_path_along_worst_axis_1e-16_ohm_m2": 46.6, "spin_polarisation_of_current_percent": 5}, "ground_state": {"method": "r²SCAN+rVV10", "program": "dft", "energy_above_hull_meV_per_atom": 31, "magnetic_order": "ferromagnetic", "kind_of_order_is_decided_in_this_method": false}, "notes_on_the_results": {"notes": ["The plasma frequency is 3.64 eV along b, 3.17 at 6° from a and 2.45 at 6° from the normal to the ab plane, with a root mean square of 3.13.", "The resistivity times λ is 22.2 × 10⁻¹⁶ Ω m² along b, 28.1 at 6° from a and 46.6 at 6° from the normal to the ab plane, with a harmonic mean of 29.4.", "The mean plasma frequency is 2.26 eV for the majority spin and 2.16 eV for the minority spin, which add in squares. In these sums the two spins have 0.24 and 0.12 states per eV and atom, with root-mean-square velocities of 4.83 and 6.61 × 10⁵ m/s. With one relaxation time, the current's spin polarisation is 5%, in favour of the majority spin.", "The remaining notes are on the crystal's structure and ground state.", "The magnetic order is undecided, since the lowest states are too close to rank with confidence."]}, "run_times": {"this_property": ["r²SCAN+rVV10 single point with band energies, 5 runs (6 atoms, 512 k-points, spin-polarised): from 20 s (bands at 117 k-points) to 40 s (bands at 850 k-points) on 16 vCPUs (AMD EPYC), summing to 2.5 min.", "BoltzTraP2, band interpolation and Boltzmann transport, 3 runs (6 atoms, 6 bands): from 8 s (325 irreducible k-points) to 14 s (850 irreducible k-points) on 4 vCPUs (Intel Xeon), summing to 33 s.", "Together these used 42 vCPU-minutes."]}}